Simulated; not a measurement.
{"formula": "Co2Br3Cl", "space_group": "Pmm2", "property": "relaxed structure and formation energy", "method": {"name": "r²SCAN+U+rVV10 (U = 2.3 eV on Co)", "program": "dft", "known_error": "On oxides and halides with a U in our tests, it missed measured formation enthalpies by 0.03 eV per atom and volumes by 2% on average. Its competing phases and elements may have used any of our builds. Put on one zero, their energies agreed within 0.13 meV per atom in nine of ten, but about one magnetic run in fifty ended in another state."}, "notes": ["A learned potential took the relaxation's first steps, and DFT finished it. No distortion of lower symmetry was looked for, except any that an order of spins or orbitals brings, so the crystal may be unstable against one.", "The hull is built from a list of measured and predicted phases of these elements, in the same method. Most of those were relaxed by a learned potential and then loosely by DFT, which in a few left the potential's cell as it was.", "The energies of the metals with a U, and of O₂, F₂ and Cl₂, each have a shift that is fitted to measured formation enthalpies.", "A label such as Co1 counts that element's sites, in the structure's order.", "The formation energy is relative to Co's fitted energy, solid Br₂ and Cl₂'s fitted energy.", "Our list of phases has no other structure of this formula, so none was compared.", "Its gap is called direct or indirect in the zone of the magnetic cell, which is twice as large as the crystal's primitive cell and folds its bands.", "In our tests on five chlorides and bromides, the gap in r²SCAN with a U was up to 1.5 eV too narrow.", "r²SCAN+U+rVV10 can choose the wrong magnetic order, or give one to a crystal that really has none."], "caution": "Some of these results are doubtful; see the notes after them.", "values": {"formation_energy_eV_per_atom": -0.718, "energy_above_hull_meV_per_atom": 56, "band_gap_eV": 2.67, "gap_is_direct": false, "least_direct_gap_eV": 2.82, "density_g_per_cm3": 4.03, "volume_Å3_per_atom": 27.01, "magnetic_order": "antiferromagnetic", "kind_of_order_is_decided_in_this_method": true, "net_moment_μB_per_formula_unit": 0.0, "dimensions_of_bonding": 2, "is_polar": true, "nearest_neighbours_Å": {"Co–Cl": 2.29, "Co–Br": 2.41}, "neighbours": {"Co1": "2 Cl at 2.29 Å and 2 Br at 2.42 Å [CoCl₂Br₂ tetrahedron, angles 105 to 112°]", "Co2": "4 Br (2 at 2.41 and 2 at 2.42 Å) [CoBr₄ tetrahedron, angles 104 to 112°]", "Br1": "2 Co at 2.41 Å (104° apart)", "Br2": "2 Co at 2.42 Å (105° apart)", "Br3": "2 Co at 2.42 Å (105° apart)", "Cl": "2 Co at 2.29 Å (112° apart)"}, "shortest_distances_of_other_pairs_Å": {"Co–Co": 3.79}, "lowest_mixture_of_other_formulas": [{"formula": "CoBr2", "space_group": "P-3m1", "share_of_atoms": 0.75, "formation_energy_eV_per_atom": -0.679, "structure_is_from": "the Materials Project"}, {"formula": "CoCl2", "space_group": "R-3m", "share_of_atoms": 0.25, "formation_energy_eV_per_atom": -1.06, "structure_is_from": "the Materials Project"}], "energy_above_that_mixture_meV_per_atom": 56}, "structure": {"cell": {"a": 3.794, "b": 3.836, "c": 11.136}, "sites": [["Co", "1a", 0, 0, 0], ["Co", "1d", 0.5, 0.5, 0.4851], ["Br", "1b", 0, 0.5, 0.3511], ["Br", "1b", 0, 0.5, 0.8678], ["Br", "1c", 0.5, 0, 0.6176], ["Cl", "1c", 0.5, 0, 0.1159]], "relaxed_in": "r²SCAN+U+rVV10 (U = 2.3 eV on Co)", "before_relaxation": {"source": "a calculated one from the Open Quantum Materials Database", "space_group": "Pmm2", "cell": {"a": 3.809, "b": 3.854, "c": 11.885}, "sites": [["Co", "1a", 0, 0, 0], ["Co", "1d", 0.5, 0.5, 0.4942], ["Br", "1b", 0, 0.5, 0.372], ["Br", "1b", 0, 0.5, 0.8792], ["Br", "1c", 0.5, 0, 0.6141], ["Cl", "1c", 0.5, 0, 0.1042]]}}, "notes_on_the_results": {"notes": ["Through its 2 Br and 2 Cl, Co1 shares corners with 4 Co (Co–Cl/Br–Co 105 to 112°). Through its 4 Br, Co2 shares corners with 4 Co (Co–Br–Co 104 to 105°).", "The strongest bonds, judged by their lengths, form layers, and the shortest contact between those is Br–Cl at 3.76 Å.", "Occupations of the d shells' natural orbitals, out of 1 for each spin, with U = 2.3 eV on Co: Co1, majority 1.00 × 4, 0.99 and minority 1.00, 0.99, 0.12, 0.11 × 2; Co2, majority 1.00 × 5 and minority 1.00, 0.99, 0.13, 0.12, 0.10.", "The electrons with a U may settle in several states, and this is the lowest that a search found in this cell."]}, "run_times": {"relaxation_and_ground_state": ["The learned potential PET-OMat, first guess at the structure, which DFT may not use (6 atoms): 7 s on 4 vCPUs (AMD EPYC).", "r²SCAN+U+rVV10 single point, 15 runs (spin-polarised): from 13 s (6 atoms, 48 k-points, light settings) to 22 s (12 atoms, 16 k-points, light settings) on 4 vCPUs (Intel Xeon), summing to 4.4 min.", "r²SCAN+U+rVV10 single point, 2 runs (24 atoms, 16 k-points, spin-polarised, light settings): 15 to 19 s each on 16 vCPUs (Intel Xeon).", "r²SCAN+U+rVV10 search for the lowest filling of the orbitals, 2 runs (spin-polarised, light settings): 35 s (12 atoms, 8 k-points) and 61 s (6 atoms, 18 k-points) on 4 vCPUs (Intel Xeon).", "r²SCAN+U+rVV10 relaxation, 2 runs (6 atoms, 50 k-points, spin-polarised): 15 s (2 steps) and 56 s (8 steps) on 4 vCPUs (Intel Xeon).", "r²SCAN+U+rVV10 relaxation, 3 runs (spin-polarised): from 17 s (6 atoms, 240 k-points, 2 steps) to 32 s (12 atoms, 128 k-points, 2 steps) on 16 vCPUs (Intel Xeon), summing to 73 s.", "r²SCAN+U+rVV10 single point (6 atoms, 36 k-points, light settings): 1.9 min on 4 vCPUs (Intel Xeon).", "r²SCAN+U+rVV10 single point with band energies, 3 runs (12 atoms, 128 k-points, spin-polarised): from 9 s (bands at 15 k-points) to 15 s (bands at 98 k-points) on 16 vCPUs (AMD EPYC), summing to 35 s.", "Together these used 75 vCPU-minutes."]}}